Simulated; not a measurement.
{"formula": "Nb2Fe3Ru", "space_group": "R-3m", "property": "magnetocrystalline anisotropy and orbital moments", "method": {"name": "r²SCAN with spin–orbit coupling, in the projected form, by second variation, summed by tetrahedra, without the spins' canting", "program": "dft", "known_error": "On 20 ferromagnetic metals in our tests, given their measured structures and orders, it had the measured easy direction for 16 and the anisotropy constant within a factor of two for 10, but another order can reverse its sign. r²SCAN has no unique form for spins that can tilt. On 60 random magnets with small cells, in the DFT code but with smearing, older PAW data and coarser k-meshes, the spin–orbit part in its multicollinear form, which we trust less, differed from the projected form's by a median of 21%, and had the other sign for 6."}, "notes": ["The anisotropy is for 0 K, and includes the dipolar energy. We haven't tested the orbital moments against measurements.", "The remaining notes are on the crystal's structure and ground state.", "r²SCAN puts the magnetic metals Cr, Fe and Co too low in energy beside many of their compounds, so one that has been made can seem unstable, most of all where that element is among its competing phases.", "r²SCAN can give a metal moments that are too large, or that the real one lacks, and can choose the wrong order."], "structure": {"cell": {"a": 4.871, "c": 12.431}, "sites": [["Nb", "6c", 0, 0, 0.3732], ["Fe", "9d", 0.5, 0, 0.5], ["Ru", "3a", 0, 0, 0]], "relaxed_in": "r²SCAN", "starting_structure": "a calculated one from the Alexandria database"}, "values": {"anisotropy_constant_MJ_per_m3": -1.97, "anisotropy_energy_meV_per_magnetic_atom": -0.35, "easy_plane_at_right_angles_to": "c", "direction_is_clear_of_the_k_point_error": true, "orbital_moments_μB": {"spins along c": {"Nb": -0.001, "Fe": 0.052}, "spins along a": {"Nb": -0.003, "Fe": 0.058}}}, "ground_state": {"method": "r²SCAN", "program": "dft", "energy_above_hull_meV_per_atom": 51, "magnetic_order": "antiferromagnetic"}, "notes_on_the_results": {"notes": ["In the calculated order, spins are parallel out to 4.22 Å, and opposed in all of the Fe–Fe pairs at 4.38 Å and in none at 4.87 Å. The real crystal's pattern can be another.", "Spin–orbit coupling is added to the collinear state by second variation. In r²SCAN the spin moments within atomic spheres are Nb ±0.06, Fe ±2.67 μB.", "The spins lie in the plane at right angles to c. Along c they cost 0.350 meV per magnetic atom more, so K = −1.97 MJ/m³, to within about 0.15 from the k-points and how they are summed.", "In meV per magnetic atom, the energy along a less that along c is made of −0.153 from spin–orbit coupling in second variation with smearing, −0.054 from removing the smearing and −0.142 from the dipolar fields between the atoms (without a sample's shape). Half the change in each element's spin–orbit energy is Nb +0.005, Fe +0.024, Ru −0.178. That splits what two elements cause together equally between them, and would add up to the first part if second order were exact.", "Orbital moments are means over a site's atoms, projected on orthogonalised (Löwdin) atomic orbitals, in second variation, and positive where parallel to the atom's spin.", "The dipolar part is summed over the spin density of the run without spin–orbit coupling. It leaves out each atom's field on itself, taking an atom to be all the points that lie nearest to it.", "In its projected form, r²SCAN sees the spin density only along the direction that is being tested, so a tilt of the spins away from that direction has no exchange field. Symmetry lets the spins cant when they lie along some of these directions. The projected form leaves out the energy of that canting, which can exceed the whole anisotropy, and reverse its sign.", "The finest k-mesh has 6,912 points. The directions' energies are summed on it by tetrahedra, which have no smearing but converge more slowly with the k-mesh. The density, the spin and orbital moments and the elements' shares have a Gaussian smearing of 0.1 eV. The PAW data and the cutoff, of 561 eV, are the defaults of the DFT code."]}, "run_times": {"this_property": ["r²SCAN single point (12 atoms, 256 k-points, spin-polarised): 37 s on 4 vCPUs (Intel Xeon).", "NumPy and SciPy, dipolar sum over the spin density: 8 s on 4 vCPUs (Intel Xeon).", "r²SCAN single point with force-theorem magnetic anisotropy, continued from the converged state, 2 runs (12 atoms, 256 k-points, spin-polarised): 6.5 min (2,048-point k-mesh for the non-self-consistent bands) and 17 min (6,912-point k-mesh for the non-self-consistent bands) on 4 vCPUs (Intel Xeon).", "Together these used 98 vCPU-minutes."]}}